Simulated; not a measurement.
{"film": "amorphous In–Zn oxide (In:Zn = 1:2)", "defect": "one added H", "method": "Plane-wave PAW DFT in VASP 6.6.1, with the potentials In_d, Ga_d_GW, Zn, O and H, at 450 eV, in a periodic amorphous cell of about 72 metal atoms, made self-consistent at the one k-point (¼, ¼, ¼). Each run begins with a rough one in PBEsol, which in a charged cell gives a BRMIX warning, as it starts from neutral atoms. Every run is a single point at a structure that r²SCAN relaxed in our DFT code, in a cell that a learned potential had quenched. A defect's structure is a minimum from a search about one site. It needn't be the lowest there, nor its charge the stable one. The cell has one defect for about 100 O, and a uniform background cancels any charge. Its O are matched to the perfect film's by the least movement, which also names any vacant site, and a distance from the defect is from the nearest of that site and its H. r²SCAN and LAK are meta-GGAs, and HSE06 is a screened hybrid. A quadrupole coupling, as NMR sees it, is C_Q = eQV_zz/h, where V_zz is the largest principal value in size of the electric field gradient at the nucleus, with the atoms at rest and no spin. η is that tensor's asymmetry, from 0 to 1, and near 1 the sign of C_Q means little. Q is 2.85783 for ²H, −25.58 for ¹⁷O, 772 for ¹¹⁵In, 107 for ⁷¹Ga and 122 for ⁶⁷Zn, in mb (Pyykkö, Mol. Phys. 116, 1328, 2018), the last good to 8%. The cores are frozen, so their polarisation is left out. The atoms described are any H, any hydroxyl's O, the nearest metal to any H on metal and, where electrons are trapped, the nearby metal or pair of metals whose spheres gain most s electrons in r²SCAN. Beside an H, those must also match the metals that hold the electrons in our DFT code. If that leaves no O or no metal, the most changed one is added, which is that within 4 Å whose 1s level the defect moves most, up or down. In, Ga and Zn count as bonded to O within 2.65, 2.35 and 2.5 Å, and to H within 2.45, 2.2 and 2.25, and H to O within 1.3.", "film's_making": "The film is modelled by 7 cubic, periodic and stoichiometric cells of 156 atoms, with no surface and no hydrogen of their own. A learned potential cooled each from a melt, at 10 K/ps from 1,900 to 700 K, at no pressure. 1 more of this film's cells was dropped for beginning to crystallise. r²SCAN relaxed the cells to zero pressure, though a cube keeps a shear stress of about 1 GPa, and aged them: it put a vacancy (neutral, and +2) or a proton at each O, or a hydride beside each metal atom, relaxed, undid that and relaxed again, and kept any form that was over 0.04 eV lower with no O–O or metal–metal bond. A wider search can still find lower ones. A sputtered or ALD film isn't made so, and its structure may differ.", "known_errors": "Against PySCF's r²SCAN with all electrons in 11 small molecules, the gradients at In, Ga and Zn were on average 10 to 12% too small with the usual potentials, and 2 to 4% with semicore ones, which free the next s and p shells. With either they were about 4% too small at O, and 3% too large at H. In four cells of amorphous InGaZnO₄, semicore potentials raised In's by 10%, Ga's by 9% and Zn's by 4%. No value here is corrected for that. In five defects' cells with the usual potentials, a cutoff of 600 eV or four k-points moved an element's in r²SCAN by under 1% on average. No larger cell was tried, and no second code has repeated a film.", "lab_check": "Against seven measured couplings of Zn, Ga and O in crystalline oxides and hydroxides, r²SCAN's median miss was 20%, which misses our bar of 15%, LAK's 20% and HSE06's 18%. r²SCAN's were 20 to 26% too small at three Ga, 43% at the one Zn, and up to 17% too large at three O. With semicore potentials, which we tried afterwards, its median miss was 18%. We found none at In or H, or in a film.", "series": "Quadrupole couplings: added H atoms in amorphous In–Zn oxide (In:Zn = 1:2)", "cell": {"name": "cell 1, site 143", "atoms_with_no_defect": "In24 Zn48 O84", "side_Å": 12.46, "film's_density_g/cm³": 6.17}, "charge": "−1", "hydrogen_is": "H on metal", "atoms_within_4_Å_of_the_defect_or_described_below,_by_their_numbers_in_this_cell,_xyz_in_Å": "H 156: 0.00 0.00 0.00; Zn 29: 1.36 -0.78 -0.32; In 18: -1.11 0.72 -1.44; Zn 51: -0.96 1.63 1.37; O 90: -2.29 0.44 0.56; O 81: -0.25 2.42 -0.34; O 103: -1.66 -1.38 -1.43; O 155: 2.32 0.61 -1.25; O 143: 2.11 -0.91 1.51; Zn 67: -2.23 -1.59 0.37; O 145: 0.91 -2.70 -0.44; O 136: -0.04 0.90 2.89; O 110: -1.22 -2.09 1.90; In 5: 0.86 -2.57 1.80; In 16: 1.97 2.56 -0.45; Zn 25: 2.02 0.86 2.45; O 150: 0.00 1.36 -3.15; Zn 56: -0.99 -0.78 3.35; O 132: 1.93 2.60 1.60; In 3: -0.55 -3.02 -2.06; O 128: -3.18 0.76 -2.06", "about_this_form": ["This form came from a search for H on metal, which usually isn't the lowest at this charge: in r²SCAN a hydroxyl beside a metal–metal bond is often lower."], "nuclei": [{"nucleus": "²H of atom 156", "is": "an H on metal", "neighbours_(and_how_many_O_each_metal_has)": "Zn at 1.60 Å (3 O), In at 1.96 Å (5 O); nearest O at 2.39 and 2.46 Å", "C_Q_MHz": {"r²SCAN": 0.065, "LAK": 0.067, "HSE06": 0.066}, "η": {"r²SCAN": 0.36, "LAK": 0.36, "HSE06": 0.38}}, {"nucleus": "¹⁷O of atom 128", "is": "the most changed O within 4 Å", "neighbours_(and_how_many_O_each_metal_has)": "Zn at 1.95 Å (4 O), Zn at 2.12 Å (5 O), In at 2.16 Å (5 O), In at 2.17 Å (5 O)", "from_the_defect_Å": 3.87, "in_the_perfect_film": "Zn at 1.96 Å (4 O), Zn at 2.00 Å (4 O), In at 2.13 Å (5 O), In at 2.23 Å (6 O)", "moved_from_there_Å": 0.16, "in_the_perfect_film_in_r²SCAN": {"C_Q_MHz": -1.79, "η": 0.39}, "C_Q_MHz": {"r²SCAN": 1.87, "LAK": 1.78, "HSE06": 1.97}, "η": {"r²SCAN": 0.38, "LAK": 0.44, "HSE06": 0.34}}, {"nucleus": "⁶⁷Zn of atom 29", "is": "the nearest metal to an H on metal", "neighbours": "O at 1.93, 1.97 and 1.99 Å; H at 1.60 Å; nearest metal In at 2.82 Å", "from_the_defect_Å": 1.6, "in_the_perfect_film": "O at 1.93, 1.96, 1.99 and 2.04 Å; nearest metal Zn at 2.82 Å", "moved_from_there_Å": 0.22, "in_the_perfect_film_in_r²SCAN": {"C_Q_MHz": 32.0, "η": 0.4}, "C_Q_MHz": {"r²SCAN": 16.0, "LAK": 16.4, "HSE06": 16.5}, "η": {"r²SCAN": 0.89, "LAK": 0.84, "HSE06": 0.88}}], "other_atoms_within_4_Å": {"columns": "the atom (and its neighbours), its distance from the defect in Å, C_Q in MHz in the perfect film in r²SCAN, the same here in r²SCAN, LAK and HSE06, and η here in r²SCAN", "rows": ["In 18 (5 O and 1 H, was 5 O) 1.96 -151 156 154 165 0.55", "Zn 51 (4 O) 2.33 -18.1 -15.9 -16.2 -16.5 0.38", "O 90 (In2Zn2) 2.39 2.37 2.71 2.58 2.78 0.70", "O 81 (In2Zn2) 2.46 -1.95 1.83 1.67 1.99 0.49", "O 103 (In2Zn2) 2.58 -3.50 2.33 2.27 2.37 0.61", "O 155 (InZn3) 2.71 -4.28 -4.73 -4.51 -4.96 0.77", "O 143 (In2Zn2) 2.76 2.58 2.08 1.93 2.22 0.78", "Zn 67 (5 O, was 4 O) 2.77 -17.1 -23.5 -23.8 -24.4 0.32", "O 145 (In2Zn2) 2.88 3.31 4.05 3.79 4.24 0.08", "O 136 (InZn3) 3.02 -2.68 -2.40 -2.29 -2.51 0.74", "O 110 (InZn3) 3.08 1.40 -1.51 -1.40 -1.63 0.67", "In 5 (5 O) 3.25 218 172 171 182 0.58", "In 16 (5 O) 3.26 116 95 94 102 0.40", "Zn 25 (5 O) 3.29 10.8 12.3 12.7 12.5 0.36", "O 150 (InZn3) 3.42 -2.31 -2.44 -2.28 -2.61 0.50", "Zn 56 (4 O) 3.58 22.8 23.5 24.0 23.8 0.49", "O 132 (InZn2) 3.61 4.78 5.11 4.76 5.32 0.38", "In 3 (6 O) 3.70 -147 -221 -220 -232 0.60"]}, "run_times": ["r²SCAN ground state, with core levels and field gradients, in VASP, 2 runs (156 to 157 atoms): 559 to 585 s each on 16 vCPUs (AMD EPYC, Intel Xeon).", "LAK ground state, with core levels and field gradients, in VASP (157 atoms): 711 s on 16 vCPUs (AMD EPYC).", "HSE06 ground state, with core levels and field gradients, in VASP (157 atoms): 2,322 s on 16 vCPUs (Intel Xeon)."]}